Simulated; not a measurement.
{"material": "Nb₃Sn on c-BN(110)", "family": "contacts to nitride semiconductors", "design": {"semiconductor": "c-BN", "face": "(110)", "contact": "Nb3Sn"}, "name": "Nb₃Sn on c-BN(110)", "semiconductor": "c-BN", "semiconductor_face": "(110)", "contact": "Nb3Sn", "contact_structure": "relaxed from COD 1523423", "contact_space_group": "Pm-3n", "spin": "none, so any magnetic order is left out", "terminating_element": null, "segregated_element": null, "method": "Periodic cells of alternating semiconductor and contact, each with two interfaces and its own orientation of the contact, which takes the strain. The learned potential PET-MAD chose each cell's endings and arrangement. Our DFT code then relaxed all but the semiconductor's middle in r²SCAN (PAW, 480 eV). A barrier joins r²SCAN's Fermi level to the bulk's HSE06 band edges through the electrostatic potential in that middle, with spin–orbit coupling in the valence edge. It and the interface energy are means of the cell's two interfaces. The interface energy is against the bulk semiconductor and the strained contact, whose strain energy is the learned potential's, at the chemical potentials given, which are in the middle of any range that is left free, and against the pure element for any added atoms. That with no reservoir has each cell at the potentials that favour it least, of those that the two crystals allow. A relaxation has settled once its forces are under 0.12 eV/Å and the next step promises under 0.03 eV, or once they are under 0.35 eV/Å and two steps have gained under 0.03 eV.", "check_against_measurements": {"summary": "This method failed its comparison with measurements on such contacts. Against published electron barriers of 13 contacts on GaN and AlN, it was 1.16 eV off (root mean square), though studies of n-type and p-type layers differ by more than that among themselves. Within one study, the difference between two contacts was 1.00 eV off, which is worse than the 0.42 eV of predicting none. AlGaN₂, BN, most compounds and interface energies are unchecked. That comparison came before the search was made to favour stoichiometric faces, and a rerun of most of its cases was still worse than predicting none. The calculated gaps of GaN and AlN are 3.15 and 5.61 eV, against a measured 3.43 (Liu et al., MRS Proceedings) and 6.02 (Physical Review B 82, 075208, 2010). So these values are this method's, and aren't known to be a real contact's.", "properties": {}}, "notes": ["every interface is clean and at 0 K; the search lets the outer 3 to 4 Å of each crystal mix, which for a reactive metal can take up most or all of the contact, as that may be only 11 Å thick", "the search is short and can miss the lowest arrangement, and the barriers have no image lowering or band bending", "the k-mesh is shifted to leave out the zone's centre, so states at a band's very edge aren't sampled; a negative barrier means that the Fermi level lies in the band, and its size is rough", "VASP supplied the band edges' small steps from the k-mesh to the true extrema, and the spin–orbit shift", "in choosing the cells, any more or less N than a stoichiometric face has was priced at whichever end of the semiconductor's range of chemical potentials favours it least"], "electron_barrier_eV": 2.93, "hole_barrier_eV": 2.85, "hse06_band_gap_eV": 5.78, "interface_energy_J_per_m2": 3.44, "interface_energy_with_no_reservoir_J_per_m2": 3.62, "values_are": "means over the cells", "cells_without_a_result": 0, "barrier_standard_error_eV": 0.16, "barrier_standard_error_is": "from the 0.27 eV by which such a contact's cells usually scatter", "chemical_potentials_against_the_elements_eV": {"B": -1.32, "N": -1.32, "Nb": -0.17, "Sn": -0.51}, "cells": [{"contact_face": "(110)", "contact_strains_percent": [-3.7, -3.7], "area_angstrom2": 36.9, "formula": "B60N60Nb20Sn6", "electron_barrier_eV": 3.11, "hole_barrier_eV": 2.67, "interface_energy_J_per_m2": 3.41, "rough_electron_barriers_at_the_semiconductors_upper_and_lower_faces_from_the_field_in_its_middle_eV": [3.42, 2.81], "k_mesh": [6, 4, 1], "largest_force_eV_per_angstrom": 0.332, "relaxation_settled": true, "thickest_mixed_layer_angstrom": 0.0, "contact_atoms": 26, "contact_atoms_over_3.6_angstrom_from_the_semiconductors": 16, "structure_from_the_learned_potential": {"lattice_angstrom": [[5.11, 0.0, 0.0], [0.0, 7.227, 0.0], [-1.283, -1.416, 32.368]], "species": ["Nb", "Nb", "Sn", "Sn", "Nb", "Nb", "Nb", "Nb", "N", "N", "N", "N", "B", "B", "B", "B", "N", "B", "B", "N", "B", "B", "N", "N", "N", "N", "N", "N", "B", "B", "B", "B", "B", "B", "B", "B", "N", "N", "N", "N", "B", "B", "B", "B", "N", "N", "N", "N", "N", "N", "N", "N", "B", "B", "B", "B", "N", "N", "N", "N", "B", "B", "B", "B", "N", "N", "N", "N", "B", "B", "B", "B", "N", "N", "N", "N", "B", "B", "B", "B", "N", "N", "N", "N", "B", "B", "B", "B", "N", "N", "N", "N", "B", "B", "B", "B", "B", "B", "N", "N", "N", "B", "N", "B", "N", "N", "B", "B", "N", "B", "N", "B", "B", "B", "N", "N", "N", "N", "B", "B", "N", "B", "B", "N", "N", "B", "B", "N", "Nb", "Nb", "Nb", "Nb", "Sn", "Sn", "Nb", "Nb", "Nb", "Nb", "Nb", "Nb", "Sn", "Sn", "Nb", "Nb", "Nb", "Nb"], "cartesian_positions_angstrom": [[3.839, 0.098, -13.867], [1.28, 1.959, -13.816], [1.284, 6.294, -12.985], [3.834, 2.948, -12.917], [3.842, 5.624, -11.634], [1.279, 3.656, -11.533], [2.561, 0.947, -11.239], [0.001, 0.952, -11.242], [5.104, 6.311, -9.63], [2.563, 6.317, -9.627], [2.526, 2.648, -9.596], [0.03, 2.645, -9.595], [1.28, 5.484, -9.568], [3.833, 1.86, -9.478], [1.279, 1.818, -9.429], [3.832, 5.509, -9.407], [1.285, 4.507, -8.342], [0.02, 3.604, -8.33], [2.553, 3.605, -8.328], [3.843, 4.481, -8.314], [5.104, -0.008, -8.284], [2.568, -0.005, -8.279], [3.836, 0.894, -8.252], [1.28, 0.86, -8.246], [2.56, 6.3, -7.026], [5.108, 6.299, -7.03], [0.013, 2.701, -7.034], [2.56, 2.702, -7.029], [1.279, 5.409, -7.023], [3.836, 5.403, -6.998], [1.287, 1.795, -6.981], [3.842, 1.811, -6.991], [2.558, -0.005, -5.728], [5.115, 3.607, -5.747], [5.106, -0.01, -5.735], [2.556, 3.607, -5.744], [1.281, 4.513, -5.755], [3.834, 0.905, -5.736], [3.833, 4.508, -5.748], [1.274, 0.892, -5.728], [1.282, 1.807, -4.455], [1.278, 5.416, -4.463], [3.834, 1.807, -4.453], [3.833, 5.408, -4.46], [2.558, 6.313, -4.466], [5.106, 6.315, -4.469], [5.112, 2.708, -4.472], [2.557, 2.71, -4.471], [3.832, 4.517, -3.194], [3.832, 0.903, -3.194], [1.278, 4.517, -3.194], [1.278, 0.903, -3.194], [0.0, 0.0, -3.194], [0.0, 3.613, -3.194], [2.555, 0.0, -3.194], [2.555, 3.613, -3.194], [0.0, 6.323, -1.916], [0.0, 2.71, -1.916], [2.555, 6.323, -1.916], [2.555, 2.71, -1.916], [1.278, 1.807, -1.916], [1.278, 5.42, -1.916], [3.832, 1.807, -1.916], [3.832, 5.42, -1.916], [1.278, 0.903, -0.639], [1.278, 4.517, -0.639], [3.832, 0.903, -0.639], [3.832, 4.517, -0.639], [2.555, 3.613, -0.639], [2.555, 7.227, -0.639], [5.11, 3.613, -0.639], [5.11, 7.227, -0.639], [2.555, 2.71, 0.639], [2.555, 6.323, 0.639], [0.0, 2.71, 0.639], [0.0, 6.323, 0.639], [3.832, 5.42, 0.639], [3.832, 1.807, 0.639], [1.278, 5.42, 0.639], [1.278, 1.807, 0.639], [3.832, 4.517, 1.916], [3.832, 0.903, 1.916], [1.278, 4.517, 1.916], [1.278, 0.903, 1.916], [0.0, 0.0, 1.916], [0.0, 3.613, 1.916], [2.555, 0.0, 1.916], [2.555, 3.613, 1.916], [0.0, 6.323, 3.194], [0.0, 2.71, 3.194], [2.555, 6.323, 3.194], [2.555, 2.71, 3.194], [1.278, 1.807, 3.194], [1.278, 5.42, 3.194], [3.832, 1.807, 3.194], [3.832, 5.42, 3.194], [0.005, 3.614, 4.453], [2.557, 3.615, 4.457], [3.834, 4.513, 4.465], [3.829, 0.899, 4.468], [1.281, 4.516, 4.462], [2.554, -0.001, 4.461], [1.278, 0.9, 4.469], [0.0, -0.003, 4.47], [5.108, 2.708, 5.729], [2.553, 2.697, 5.731], [3.835, 1.802, 5.727], [1.274, 1.801, 5.728], [0.006, 6.313, 5.753], [3.833, 5.425, 5.729], [2.556, 6.327, 5.744], [1.287, 5.42, 5.73], [5.119, 3.645, 6.97], [2.559, 3.614, 6.993], [3.836, 4.503, 7.005], [1.286, 4.508, 7.011], [1.274, 0.866, 7.032], [3.84, 0.869, 7.032], [0.0, 7.196, 7.045], [2.559, -0.012, 7.05], [0.006, 2.733, 8.197], [1.253, 1.839, 8.199], [3.867, 1.838, 8.204], [2.56, 2.669, 8.249], [2.565, 6.279, 8.274], [3.843, 5.452, 8.275], [1.281, 5.457, 8.278], [0.004, 6.314, 8.325], [1.288, 3.304, 9.992], [3.838, 3.3, 9.993], [0.002, 0.468, 10.237], [2.56, 5.806, 10.331], [2.557, 1.268, 11.62], [0.002, 5.145, 11.752], [0.002, 2.286, 12.584], [2.555, 4.114, 12.705], [1.288, 6.837, 13.662], [3.825, 6.838, 13.662], [2.557, 2.278, 14.522], [0.0, 4.12, 14.545], [0.002, 1.401, 15.566], [2.557, 5.027, 15.579], [2.556, 0.546, 16.61], [0.001, 5.911, 16.602], [1.282, 3.198, 17.465], [3.828, 3.196, 17.466]]}, "structure_relaxed_in_r2scan": {"lattice_angstrom": [[5.11, 0.0, 0.0], [0.0, 7.227, 0.0], [-1.277, -1.366, 32.337]], "species": ["Nb", "Nb", "Sn", "Sn", "Nb", "Nb", "Nb", "Nb", "N", "N", "N", "N", "B", "B", "B", "B", "N", "B", "B", "N", "B", "B", "N", "N", "N", "N", "N", "N", "B", "B", "B", "B", "B", "B", "B", "B", "N", "N", "N", "N", "B", "B", "B", "B", "N", "N", "N", "N", "N", "N", "N", "N", "B", "B", "B", "B", "N", "N", "N", "N", "B", "B", "B", "B", "N", "N", "N", "N", "B", "B", "B", "B", "N", "N", "N", "N", "B", "B", "B", "B", "N", "N", "N", "N", "B", "B", "B", "B", "N", "N", "N", "N", "B", "B", "B", "B", "B", "B", "N", "N", "N", "B", "N", "B", "N", "N", "B", "B", "N", "B", "N", "B", "B", "B", "N", "N", "N", "N", "B", "B", "N", "B", "B", "N", "N", "B", "B", "N", "Nb", "Nb", "Nb", "Nb", "Sn", "Sn", "Nb", "Nb", "Nb", "Nb", "Nb", "Nb", "Sn", "Sn", "Nb", "Nb", "Nb", "Nb"], "cartesian_positions_angstrom": [[3.834, 0.013, -13.812], [1.278, 1.924, -13.844], [1.279, 6.215, -12.933], [3.833, 2.929, -12.871], [3.834, 5.585, -11.606], [1.278, 3.633, -11.517], [2.558, 0.938, -11.221], [-0.001, 0.939, -11.222], [5.103, 6.334, -9.622], [2.565, 6.337, -9.619], [2.528, 2.677, -9.616], [0.03, 2.676, -9.614], [1.28, 5.449, -9.652], [3.834, 1.889, -9.478], [1.279, 1.852, -9.433], [3.833, 5.547, -9.388], [1.276, 4.517, -8.341], [0.018, 3.615, -8.332], [2.539, 3.622, -8.339], [3.836, 4.497, -8.322], [5.11, 0.018, -8.304], [2.557, 0.014, -8.297], [3.832, 0.912, -8.274], [1.281, 0.885, -8.253], [2.566, 6.321, -7.022], [5.106, 6.321, -7.029], [0.006, 2.714, -7.025], [2.556, 2.717, -7.032], [1.281, 5.421, -7.042], [3.835, 5.414, -7.004], [1.282, 1.805, -6.99], [3.834, 1.813, -7.003], [2.553, 0.001, -5.735], [5.111, 3.615, -5.748], [5.113, -0.002, -5.739], [2.553, 3.615, -5.754], [1.277, 4.517, -5.754], [3.834, 0.899, -5.738], [3.832, 4.514, -5.742], [1.278, 0.9, -5.726], [1.277, 1.813, -4.462], [1.277, 5.422, -4.472], [3.833, 1.806, -4.466], [3.835, 5.423, -4.466], [2.556, 6.32, -4.468], [5.111, 6.323, -4.468], [5.107, 2.714, -4.471], [2.558, 2.714, -4.475], [3.832, 4.517, -3.194], [3.832, 0.903, -3.194], [1.278, 4.517, -3.194], [1.278, 0.903, -3.194], [0.0, 0.0, -3.194], [0.0, 3.613, -3.194], [2.555, 0.0, -3.194], [2.555, 3.613, -3.194], [0.0, 6.323, -1.916], [0.0, 2.71, -1.916], [2.555, 6.323, -1.916], [2.555, 2.71, -1.916], [1.278, 1.807, -1.916], [1.278, 5.42, -1.916], [3.832, 1.807, -1.916], [3.832, 5.42, -1.916], [1.278, 0.903, -0.639], [1.278, 4.517, -0.639], [3.832, 0.903, -0.639], [3.832, 4.517, -0.639], [2.555, 3.613, -0.639], [2.555, 7.227, -0.639], [5.11, 3.613, -0.639], [5.11, 7.227, -0.639], [2.555, 2.71, 0.639], [2.555, 6.323, 0.639], [0.0, 2.71, 0.639], [0.0, 6.323, 0.639], [3.832, 5.42, 0.639], [3.832, 1.807, 0.639], [1.278, 5.42, 0.639], [1.278, 1.807, 0.639], [3.832, 4.517, 1.916], [3.832, 0.903, 1.916], [1.278, 4.517, 1.916], [1.278, 0.903, 1.916], [0.0, 0.0, 1.916], [0.0, 3.613, 1.916], [2.555, 0.0, 1.916], [2.555, 3.613, 1.916], [0.0, 6.323, 3.194], [0.0, 2.71, 3.194], [2.555, 6.323, 3.194], [2.555, 2.71, 3.194], [1.278, 1.807, 3.194], [1.278, 5.42, 3.194], [3.832, 1.807, 3.194], [3.832, 5.42, 3.194], [-0.003, 3.614, 4.466], [2.557, 3.616, 4.464], [3.832, 4.523, 4.473], [3.836, 0.908, 4.472], [1.277, 4.518, 4.473], [2.556, 0.007, 4.48], [1.275, 0.908, 4.476], [-0.0, 0.001, 4.477], [5.108, 2.713, 5.73], [2.553, 2.723, 5.742], [3.827, 1.815, 5.739], [1.278, 1.815, 5.745], [-0.0, 6.327, 5.747], [3.833, 5.436, 5.75], [2.552, 6.326, 5.758], [1.273, 5.432, 5.753], [5.106, 3.648, 6.993], [2.552, 3.636, 7.019], [3.829, 4.526, 7.032], [1.274, 4.523, 7.036], [1.274, 0.876, 7.034], [3.828, 0.876, 7.028], [-0.003, 7.216, 7.042], [2.551, -0.002, 7.062], [0.002, 2.714, 8.188], [1.254, 1.814, 8.216], [3.86, 1.815, 8.212], [2.556, 2.664, 8.229], [2.554, 6.293, 8.297], [3.85, 5.496, 8.289], [1.26, 5.496, 8.29], [0.0, 6.356, 8.311], [1.29, 3.266, 9.997], [3.824, 3.264, 9.997], [0.002, 0.465, 10.287], [2.556, 5.77, 10.377], [2.556, 1.248, 11.583], [0.001, 5.129, 11.711], [0.002, 2.236, 12.688], [2.556, 4.132, 12.75], [1.279, 6.814, 13.659], [3.835, 6.816, 13.659], [2.557, 2.28, 14.494], [0.002, 4.115, 14.519], [0.003, 1.376, 15.569], [2.557, 5.028, 15.586], [2.558, 0.528, 16.647], [0.002, 5.901, 16.63], [1.276, 3.182, 17.444], [3.838, 3.181, 17.444]]}}, {"contact_face": "(100)", "contact_strains_percent": [2.2, -3.7], "area_angstrom2": 55.4, "formula": "B96N96Nb40Sn14", "electron_barrier_eV": 2.76, "hole_barrier_eV": 3.02, "interface_energy_J_per_m2": 3.52, "k_mesh": [6, 4, 1], "largest_force_eV_per_angstrom": 0.183, "relaxation_settled": true, "thickest_mixed_layer_angstrom": 0.0, "contact_atoms": 54, "contact_atoms_over_3.6_angstrom_from_the_semiconductors": 40, "structure_from_the_learned_potential": {"lattice_angstrom": [[5.11, 0.0, 0.0], [0.0, 10.84, 0.0], [1.266, 0.006, 39.226]], "species": ["Nb", "Sn", "Nb", "Nb", "Nb", "Sn", "Nb", "Nb", "Sn", "Nb", "Nb", "Sn", "Nb", "Nb", "N", "N", "N", "N", "N", "N", "B", "B", "B", "B", "B", "B", "N", "N", "B", "B", "N", "N", "B", "B", "N", "B", "N", "B", "N", "N", "B", "B", "N", "N", "B", "B", "N", "B", "N", "B", "B", "N", "B", "B", "N", "B", "N", "N", "N", "B", "B", "N", "B", "N", "N", "B", "N", "N", "B", "B", "N", "B", "B", "N", "N", "N", "N", "N", "N", "N", "B", "B", "B", "B", "B", "B", "N", "N", "N", "N", "N", "N", "B", "B", "B", "B", "B", "B", "N", "N", "N", "N", "N", "N", "B", "B", "B", "B", "B", "B", "N", "N", "N", "N", "N", "N", "B", "B", "B", "B", "B", "B", "N", "N", "N", "N", "N", "N", "B", "B", "B", "B", "B", "B", "N", "N", "N", "N", "N", "N", "B", "B", "B", "B", "B", "B", "N", "N", "B", "B", "B", "N", "B", "N", "N", "N", "B", "B", "B", "B", "N", "N", "N", "N", "B", "B", "B", "B", "N", "N", "N", "B", "B", "N", "B", "B", "N", "N", "B", "B", "N", "N", "B", "N", "B", "N", "N", "B", "B", "N", "N", "B", "B", "N", "B", "B", "B", "B", "B", "B", "N", "N", "N", "N", "N", "N", "Nb", "Nb", "Sn", "Nb", "Nb", "Sn", "Nb", "Nb", "Sn", "Nb", "Nb", "Nb", "Sn", "Nb", "Nb", "Nb", "Sn", "Sn", "Nb", "Nb", "Nb", "Nb", "Nb", "Nb", "Nb", "Nb", "Nb", "Nb", "Sn", "Sn", "Nb", "Nb", "Sn", "Sn", "Nb", "Nb", "Nb", "Nb", "Nb", "Nb"], "cartesian_positions_angstrom": [[1.287, 7.493, -14.371], [3.842, 6.16, -14.375], [1.286, 4.784, -14.288], [1.285, 10.233, -14.259], [1.286, 2.136, -14.178], [3.841, 0.747, -14.138], [3.839, 8.809, -12.973], [3.841, 3.512, -12.894], [1.285, 8.76, -11.817], [5.083, 6.122, -11.7], [2.596, 6.124, -11.699], [1.29, 3.517, -11.606], [2.562, 0.7, -11.37], [0.007, 0.699, -11.371], [0.016, 2.542, -9.575], [2.542, 2.55, -9.573], [2.563, 10.002, -9.546], [2.557, 6.309, -9.552], [0.007, 6.308, -9.555], [5.096, 9.998, -9.548], [1.281, 5.501, -9.522], [3.837, 5.526, -9.512], [3.833, 1.794, -9.49], [1.277, 9.216, -9.453], [1.281, 1.744, -9.45], [3.829, 9.292, -9.335], [3.838, 4.461, -8.398], [1.278, 4.464, -8.376], [2.555, 3.573, -8.361], [0.008, 3.569, -8.369], [3.842, 8.154, -8.357], [1.282, 8.157, -8.348], [0.017, 7.254, -8.334], [2.553, 7.261, -8.337], [3.833, 0.88, -8.228], [2.562, 0.011, -8.208], [1.277, 0.85, -8.217], [5.104, 0.007, -8.211], [5.12, 6.322, -7.056], [2.56, 6.322, -7.064], [1.284, 5.411, -7.052], [3.841, 5.414, -7.046], [2.559, 2.712, -7.026], [0.003, 2.717, -7.028], [1.28, 9.034, -6.991], [3.837, 1.818, -6.983], [2.559, 9.927, -6.982], [1.282, 1.813, -6.981], [5.107, 9.924, -6.984], [3.833, 9.04, -6.971], [0.004, 3.622, -5.754], [3.836, 4.522, -5.768], [5.115, 7.211, -5.751], [2.558, 3.623, -5.757], [1.28, 4.526, -5.771], [2.556, 7.206, -5.754], [1.282, 8.11, -5.753], [3.832, 8.107, -5.75], [3.833, 0.906, -5.724], [2.555, 0.003, -5.708], [5.107, 0.0, -5.712], [1.273, 0.905, -5.719], [3.834, 5.418, -4.471], [0.002, 6.316, -4.481], [2.553, 6.316, -4.48], [1.278, 5.415, -4.471], [2.556, 2.713, -4.477], [5.107, 2.714, -4.476], [3.833, 9.028, -4.461], [3.834, 1.81, -4.457], [5.109, 9.929, -4.462], [1.277, 9.027, -4.464], [1.276, 1.813, -4.455], [2.554, 9.927, -4.459], [3.832, 4.517, -3.194], [3.832, 8.13, -3.194], [3.832, 0.903, -3.194], [1.278, 4.517, -3.194], [1.278, 8.13, -3.194], [1.278, 0.903, -3.194], [0.0, 7.227, -3.194], [0.0, 0.0, -3.194], [0.0, 3.613, -3.194], [2.555, 7.227, -3.194], [2.555, 0.0, -3.194], [2.555, 3.613, -3.194], [0.0, 6.323, -1.916], [0.0, 9.936, -1.916], [0.0, 2.71, -1.916], [2.555, 6.323, -1.916], [2.555, 9.936, -1.916], [2.555, 2.71, -1.916], [1.278, 9.033, -1.916], [1.278, 1.807, -1.916], [1.278, 5.42, -1.916], [3.832, 9.033, -1.916], [3.832, 1.807, -1.916], [3.832, 5.42, -1.916], [1.278, 8.13, -0.639], [1.278, 0.903, -0.639], [1.278, 4.517, -0.639], [3.832, 8.13, -0.639], [3.832, 0.903, -0.639], [3.832, 4.517, -0.639], [2.555, 0.0, -0.639], [2.555, 3.613, -0.639], [2.555, 7.227, -0.639], [5.11, 0.0, -0.639], [5.11, 3.613, -0.639], [5.11, 7.227, -0.639], [2.555, 9.936, 0.639], [2.555, 2.71, 0.639], [2.555, 6.323, 0.639], [0.0, 9.936, 0.639], [0.0, 2.71, 0.639], [0.0, 6.323, 0.639], [3.832, 1.807, 0.639], [3.832, 5.42, 0.639], [3.832, 9.033, 0.639], [1.278, 1.807, 0.639], [1.278, 5.42, 0.639], [1.278, 9.033, 0.639], [3.832, 0.903, 1.916], [3.832, 4.517, 1.916], [3.832, 8.13, 1.916], [1.278, 0.903, 1.916], [1.278, 4.517, 1.916], [1.278, 8.13, 1.916], [0.0, 3.613, 1.916], [0.0, 7.227, 1.916], [0.0, 0.0, 1.916], [2.555, 3.613, 1.916], [2.555, 7.227, 1.916], [2.555, 0.0, 1.916], [0.0, 2.71, 3.194], [0.0, 6.323, 3.194], [0.0, 9.936, 3.194], [2.555, 2.71, 3.194], [2.555, 6.323, 3.194], [2.555, 9.936, 3.194], [1.278, 5.42, 3.194], [1.278, 9.033, 3.194], [1.278, 1.807, 3.194], [3.832, 5.42, 3.194], [3.832, 9.033, 3.194], [3.832, 1.807, 3.194], [3.832, 4.512, 4.463], [1.28, 4.509, 4.463], [5.111, 3.61, 4.462], [2.558, 3.605, 4.466], [5.111, 7.234, 4.46], [3.833, 8.137, 4.476], [2.555, 7.238, 4.454], [1.275, 8.138, 4.474], [3.832, 0.899, 4.483], [1.278, 0.896, 4.477], [0.001, 0.001, 4.469], [2.556, -0.001, 4.47], [3.836, 5.424, 5.714], [1.28, 5.424, 5.712], [2.557, 6.327, 5.714], [5.112, 6.326, 5.723], [2.55, 2.686, 5.753], [5.109, 2.688, 5.749], [1.276, 1.782, 5.754], [3.831, 1.789, 5.759], [3.839, 9.044, 5.757], [1.283, 9.042, 5.756], [5.115, 9.948, 5.768], [2.56, 9.947, 5.767], [3.832, 4.505, 6.983], [-0.002, 3.619, 6.974], [2.562, 7.234, 6.974], [1.274, 4.504, 6.979], [2.554, 3.612, 6.989], [0.003, 7.241, 6.98], [1.282, 8.13, 7.023], [3.835, 8.137, 7.027], [0.008, -0.008, 7.055], [2.568, -0.007, 7.053], [3.843, 0.906, 7.067], [1.286, 0.902, 7.066], [3.847, 5.437, 8.205], [2.564, 6.277, 8.207], [1.282, 5.434, 8.204], [0.01, 6.304, 8.22], [2.558, 2.732, 8.341], [1.288, 1.834, 8.346], [3.829, 1.836, 8.346], [0.003, 2.73, 8.358], [2.557, 9.88, 8.378], [1.288, 8.984, 8.365], [3.839, 8.996, 8.366], [0.013, 9.876, 8.404], [5.109, 3.865, 9.34], [2.558, 7.162, 9.443], [2.556, 3.787, 9.455], [0.0, 7.216, 9.48], [5.109, 0.102, 9.514], [2.558, 0.077, 9.523], [3.843, 4.58, 9.538], [1.28, 0.877, 9.556], [1.267, 4.577, 9.538], [3.83, 0.882, 9.558], [1.295, 7.96, 9.574], [3.816, 7.967, 9.574], [3.835, 6.133, 11.358], [1.284, 6.135, 11.359], [2.557, 8.939, 11.616], [1.247, 0.699, 11.704], [3.866, 0.702, 11.703], [2.559, 3.345, 11.815], [5.11, 8.924, 12.892], [0.002, 3.384, 12.965], [5.111, 6.162, 14.131], [2.556, 7.552, 14.184], [2.554, 4.812, 14.26], [2.554, 10.205, 14.292], [5.11, 0.737, 14.374], [2.554, 2.074, 14.368], [0.001, 8.842, 15.486], [0.0, 3.482, 15.528], [2.557, 8.863, 16.919], [2.556, 3.462, 16.951], [1.278, 6.165, 16.872], [1.288, 0.739, 16.988], [3.833, 6.165, 16.873], [3.824, 0.739, 16.988], [0.0, 8.887, 18.281], [0.0, 3.442, 18.294], [2.555, 7.55, 19.592], [2.555, 2.13, 19.633], [2.553, 10.203, 19.616], [2.553, 4.783, 19.609], [-0.0, 6.164, 19.562], [-0.0, 0.744, 19.663], [-0.001, 8.862, 20.93], [-0.0, 3.468, 20.943], [2.555, 8.886, 22.274], [2.556, 3.447, 22.308], [1.287, 6.162, 22.239], [1.277, 0.749, 22.352], [3.822, 6.162, 22.239], [3.833, 0.749, 22.353], [-0.001, 8.91, 23.693], [-0.0, 3.431, 23.736]]}, "structure_relaxed_in_r2scan": {"lattice_angstrom": [[5.11, 0.0, 0.0], [0.0, 10.84, 0.0], [1.277, -0.041, 39.296]], "species": ["Nb", "Sn", "Nb", "Nb", "Nb", "Sn", "Nb", "Nb", "Sn", "Nb", "Nb", "Sn", "Nb", "Nb", "N", "N", "N", "N", "N", "N", "B", "B", "B", "B", "B", "B", "N", "N", "B", "B", "N", "N", "B", "B", "N", "B", "N", "B", "N", "N", "B", "B", "N", "N", "B", "B", "N", "B", "N", "B", "B", "N", "B", "B", "N", "B", "N", "N", "N", "B", "B", "N", "B", "N", "N", "B", "N", "N", "B", "B", "N", "B", "B", "N", "N", "N", "N", "N", "N", "N", "B", "B", "B", "B", "B", "B", "N", "N", "N", "N", "N", "N", "B", "B", "B", "B", "B", "B", "N", "N", "N", "N", "N", "N", "B", "B", "B", "B", "B", "B", "N", "N", "N", "N", "N", "N", "B", "B", "B", "B", "B", "B", "N", "N", "N", "N", "N", "N", "B", "B", "B", "B", "B", "B", "N", "N", "N", "N", "N", "N", "B", "B", "B", "B", "B", "B", "N", "N", "B", "B", "B", "N", "B", "N", "N", "N", "B", "B", "B", "B", "N", "N", "N", "N", "B", "B", "B", "B", "N", "N", "N", "B", "B", "N", "B", "B", "N", "N", "B", "B", "N", "N", "B", "N", "B", "N", "N", "B", "B", "N", "N", "B", "B", "N", "B", "B", "B", "B", "B", "B", "N", "N", "N", "N", "N", "N", "Nb", "Nb", "Sn", "Nb", "Nb", "Sn", "Nb", "Nb", "Sn", "Nb", "Nb", "Nb", "Sn", "Nb", "Nb", "Nb", "Sn", "Sn", "Nb", "Nb", "Nb", "Nb", "Nb", "Nb", "Nb", "Nb", "Nb", "Nb", "Sn", "Sn", "Nb", "Nb", "Sn", "Sn", "Nb", "Nb", "Nb", "Nb", "Nb", "Nb"], "cartesian_positions_angstrom": [[1.278, 7.695, -14.434], [3.833, 6.308, -14.401], [1.278, 4.928, -14.363], [1.278, 10.406, -14.35], [1.278, 2.286, -14.251], [3.833, 0.91, -14.167], [3.832, 8.853, -12.941], [3.832, 3.736, -12.854], [1.278, 8.964, -11.881], [5.047, 6.326, -11.714], [2.618, 6.326, -11.714], [1.278, 3.705, -11.713], [2.513, 0.924, -11.353], [0.042, 0.924, -11.353], [0.005, 2.542, -9.556], [2.55, 2.542, -9.557], [2.568, 10.023, -9.546], [2.555, 6.311, -9.551], [0.0, 6.311, -9.551], [5.097, 10.023, -9.547], [1.278, 5.51, -9.529], [3.832, 5.525, -9.508], [3.832, 1.808, -9.426], [1.277, 9.226, -9.491], [1.278, 1.759, -9.42], [3.832, 9.297, -9.387], [3.832, 4.468, -8.39], [1.277, 4.469, -8.383], [2.554, 3.578, -8.381], [0.0, 3.577, -8.38], [3.832, 8.173, -8.352], [1.278, 8.17, -8.349], [0.004, 7.276, -8.362], [2.551, 7.276, -8.362], [3.833, 0.88, -8.214], [2.558, 0.016, -8.23], [1.277, 0.864, -8.201], [5.107, 0.016, -8.23], [5.11, 6.334, -7.061], [2.554, 6.333, -7.06], [1.277, 5.422, -7.067], [3.832, 5.425, -7.066], [2.553, 2.72, -7.019], [0.001, 2.719, -7.019], [1.278, 9.039, -7.008], [3.832, 1.823, -6.989], [2.557, 9.928, -6.981], [1.277, 1.815, -6.986], [5.109, 9.928, -6.981], [3.833, 9.042, -6.992], [0.0, 3.628, -5.761], [3.832, 4.531, -5.774], [5.111, 7.217, -5.759], [2.555, 3.627, -5.76], [1.278, 4.53, -5.772], [2.555, 7.218, -5.76], [1.278, 8.119, -5.755], [3.833, 8.118, -5.751], [3.833, 0.91, -5.722], [2.556, 0.005, -5.718], [5.11, 0.004, -5.718], [1.278, 0.908, -5.718], [3.832, 5.42, -4.479], [-0.0, 6.321, -4.478], [2.555, 6.321, -4.478], [1.278, 5.421, -4.478], [2.555, 2.719, -4.471], [5.11, 2.72, -4.472], [3.833, 9.029, -4.464], [3.833, 1.815, -4.462], [5.11, 9.93, -4.461], [1.278, 9.027, -4.467], [1.277, 1.814, -4.461], [2.555, 9.931, -4.461], [3.832, 4.517, -3.194], [3.832, 8.13, -3.194], [3.832, 0.903, -3.194], [1.278, 4.517, -3.194], [1.278, 8.13, -3.194], [1.278, 0.903, -3.194], [0.0, 7.227, -3.194], [0.0, 0.0, -3.194], [0.0, 3.613, -3.194], [2.555, 7.227, -3.194], [2.555, 0.0, -3.194], [2.555, 3.613, -3.194], [0.0, 6.323, -1.916], [0.0, 9.936, -1.916], [0.0, 2.71, -1.916], [2.555, 6.323, -1.916], [2.555, 9.936, -1.916], [2.555, 2.71, -1.916], [1.278, 9.033, -1.916], [1.278, 1.807, -1.916], [1.278, 5.42, -1.916], [3.832, 9.033, -1.916], [3.832, 1.807, -1.916], [3.832, 5.42, -1.916], [1.278, 8.13, -0.639], [1.278, 0.903, -0.639], [1.278, 4.517, -0.639], [3.832, 8.13, -0.639], [3.832, 0.903, -0.639], [3.832, 4.517, -0.639], [2.555, 0.0, -0.639], [2.555, 3.613, -0.639], [2.555, 7.227, -0.639], [5.11, 0.0, -0.639], [5.11, 3.613, -0.639], [5.11, 7.227, -0.639], [2.555, 9.936, 0.639], [2.555, 2.71, 0.639], [2.555, 6.323, 0.639], [0.0, 9.936, 0.639], [0.0, 2.71, 0.639], [0.0, 6.323, 0.639], [3.832, 1.807, 0.639], [3.832, 5.42, 0.639], [3.832, 9.033, 0.639], [1.278, 1.807, 0.639], [1.278, 5.42, 0.639], [1.278, 9.033, 0.639], [3.832, 0.903, 1.916], [3.832, 4.517, 1.916], [3.832, 8.13, 1.916], [1.278, 0.903, 1.916], [1.278, 4.517, 1.916], [1.278, 8.13, 1.916], [0.0, 3.613, 1.916], [0.0, 7.227, 1.916], [0.0, 0.0, 1.916], [2.555, 3.613, 1.916], [2.555, 7.227, 1.916], [2.555, 0.0, 1.916], [0.0, 2.71, 3.194], [0.0, 6.323, 3.194], [0.0, 9.936, 3.194], [2.555, 2.71, 3.194], [2.555, 6.323, 3.194], [2.555, 9.936, 3.194], [1.278, 5.42, 3.194], [1.278, 9.033, 3.194], [1.278, 1.807, 3.194], [3.832, 5.42, 3.194], [3.832, 9.033, 3.194], [3.832, 1.807, 3.194], [3.832, 4.511, 4.461], [1.277, 4.508, 4.459], [5.109, 3.607, 4.465], [2.556, 3.606, 4.467], [5.11, 7.233, 4.463], [3.832, 8.137, 4.469], [2.554, 7.233, 4.462], [1.277, 8.138, 4.47], [3.833, 0.902, 4.478], [1.277, 0.9, 4.478], [-0.001, 0.0, 4.479], [2.556, 0.001, 4.478], [3.832, 5.423, 5.719], [1.278, 5.422, 5.716], [2.555, 6.327, 5.72], [5.11, 6.326, 5.723], [2.554, 2.697, 5.754], [5.111, 2.697, 5.752], [1.278, 1.794, 5.761], [3.832, 1.797, 5.761], [3.831, 9.044, 5.759], [1.279, 9.043, 5.762], [5.11, 9.945, 5.771], [2.555, 9.948, 5.771], [3.834, 4.507, 6.982], [0.0, 3.621, 6.993], [2.556, 7.236, 6.986], [1.276, 4.507, 6.98], [2.556, 3.618, 7.007], [-0.001, 7.241, 6.989], [1.278, 8.136, 7.022], [3.832, 8.14, 7.02], [0.0, 0.002, 7.062], [2.555, 0.001, 7.065], [3.833, 0.911, 7.061], [1.277, 0.912, 7.063], [3.835, 5.436, 8.23], [2.554, 6.283, 8.2], [1.275, 5.434, 8.23], [0.001, 6.299, 8.214], [2.555, 2.751, 8.349], [1.282, 1.856, 8.363], [3.828, 1.855, 8.362], [-0.001, 2.752, 8.353], [2.555, 9.889, 8.382], [1.278, 8.997, 8.381], [3.832, 8.998, 8.382], [0.0, 9.888, 8.388], [5.11, 3.877, 9.386], [2.555, 7.178, 9.42], [2.555, 3.805, 9.492], [-0.0, 7.226, 9.426], [5.11, 0.102, 9.51], [2.555, 0.09, 9.528], [3.846, 4.603, 9.546], [1.278, 0.89, 9.55], [1.264, 4.603, 9.547], [3.832, 0.89, 9.55], [1.283, 7.96, 9.557], [3.827, 7.961, 9.558], [3.792, 6.335, 11.352], [1.318, 6.335, 11.352], [2.555, 9.112, 11.711], [1.214, 0.891, 11.712], [3.896, 0.89, 11.712], [2.555, 3.529, 11.878], [5.11, 9.131, 12.854], [-0.0, 3.41, 12.942], [5.11, 6.306, 14.164], [2.555, 7.683, 14.245], [2.555, 4.962, 14.353], [2.555, 10.323, 14.365], [5.11, 0.864, 14.399], [2.555, 2.25, 14.428], [-0.0, 8.984, 15.542], [-0.0, 3.613, 15.564], [2.555, 8.998, 16.969], [2.555, 3.59, 17.013], [1.285, 6.305, 16.91], [1.288, 0.867, 17.018], [3.824, 6.305, 16.91], [3.822, 0.867, 17.018], [-0.0, 9.006, 18.342], [-0.0, 3.569, 18.357], [2.554, 7.674, 19.612], [2.554, 2.254, 19.678], [2.554, 10.326, 19.648], [2.554, 4.906, 19.65], [-0.0, 6.287, 19.597], [-0.0, 0.867, 19.697], [-0.001, 8.991, 20.938], [-0.001, 3.587, 20.952], [2.554, 9.001, 22.281], [2.554, 3.568, 22.326], [1.288, 6.277, 22.276], [1.285, 0.876, 22.384], [3.821, 6.277, 22.276], [3.824, 0.876, 22.384], [-0.001, 9.016, 23.73], [-0.0, 3.548, 23.751]]}}, {"contact_face": "(100)", "contact_strains_percent": [2.2, -3.7], "area_angstrom2": 55.4, "formula": "B90N92Nb34Sn12", "electron_barrier_eV": 2.91, "hole_barrier_eV": 2.87, "interface_energy_J_per_m2": 3.38, "k_mesh": [4, 4, 1], "largest_force_eV_per_angstrom": 0.138, "relaxation_settled": true, "thickest_mixed_layer_angstrom": 0.0, "contact_atoms": 46, "contact_atoms_over_3.6_angstrom_from_the_semiconductors": 32, "structure_from_the_learned_potential": {"lattice_angstrom": [[0.0, 7.227, 0.0], [-7.665, 0.0, 0.0], [0.551, -3.622, 35.343]], "species": ["Nb", "Nb", "Sn", "Nb", "Sn", "Nb", "Nb", "Nb", "Sn", "Nb", "Nb", "Sn", "Nb", "Nb", "N", "B", "N", "N", "B", "N", "N", "N", "N", "B", "B", "B", "B", "N", "N", "N", "B", "N", "B", "B", "B", "B", "B", "N", "N", "N", "N", "B", "B", "N", "N", "N", "N", "B", "B", "B", "B", "B", "B", "B", "N", "B", "B", "N", "N", "B", "N", "N", "N", "N", "B", "B", "N", "B", "N", "B", "B", "N", "N", "N", "B", "N", "N", "N", "N", "N", "N", "B", "B", "B", "B", "B", "B", "N", "N", "N", "N", "N", "N", "B", "B", "B", "B", "B", "B", "N", "N", "N", "N", "N", "N", "B", "B", "B", "B", "B", "B", "N", "N", "N", "N", "N", "N", "B", "B", "B", "B", "B", "B", "N", "N", "N", "N", "N", "N", "B", "B", "B", "B", "B", "B", "N", "N", "N", "N", "N", "N", "B", "B", "B", "B", "B", "B", "B", "N", "N", "B", "B", "N", "N", "B", "N", "B", "N", "B", "B", "B", "B", "B", "N", "N", "N", "N", "N", "B", "N", "B", "N", "N", "B", "B", "B", "B", "B", "N", "B", "N", "N", "N", "B", "B", "B", "B", "N", "N", "N", "N", "N", "B", "N", "B", "N", "Nb", "Nb", "Sn", "Nb", "Nb", "Sn", "Nb", "Nb", "Nb", "Nb", "Sn", "Sn", "Nb", "Nb", "Nb", "Nb", "Nb", "Nb", "Nb", "Nb", "Sn", "Sn", "Nb", "Nb", "Sn", "Sn", "Nb", "Nb", "Nb", "Nb", "Nb", "Nb"], "cartesian_positions_angstrom": [[-7.569, 0.613, -14.385], [-1.904, 6.073, -14.349], [-0.936, 3.337, -14.309], [-3.766, 4.22, -14.247], [-4.724, 6.945, -14.304], [-5.692, 2.455, -14.248], [-6.71, 5.147, -12.966], [-2.902, 1.64, -12.736], [-0.894, 6.953, -11.809], [-7.582, 2.424, -11.708], [-5.777, 0.572, -11.728], [-4.883, 3.601, -11.576], [-3.646, 6.226, -11.519], [-1.958, 3.985, -11.466], [-3.879, 1.06, -10.976], [-3.809, 1.826, -9.634], [-5.12, 6.258, -9.586], [-2.521, 2.726, -9.579], [-6.37, 1.863, -9.574], [-7.659, 2.694, -9.546], [-5.084, 2.695, -9.53], [-0.016, 6.244, -9.508], [-2.583, 6.23, -9.508], [-1.286, 5.471, -9.42], [-1.271, 1.956, -9.411], [-3.845, 5.443, -9.381], [-6.403, 5.572, -9.338], [-1.282, 0.885, -8.333], [-6.388, 0.891, -8.326], [-3.835, 0.891, -8.322], [-5.107, 0.013, -8.309], [-6.382, 4.488, -8.312], [-7.666, 0.005, -8.294], [-2.573, 0.008, -8.307], [-7.663, 3.617, -8.29], [-5.1, 3.585, -8.298], [-2.555, 3.589, -8.279], [-1.282, 4.48, -8.265], [-3.839, 4.464, -8.263], [-5.108, 6.314, -7.023], [-7.669, 2.7, -7.022], [-3.838, 1.792, -7.018], [-6.39, 1.799, -7.01], [-2.56, 2.688, -7.011], [-2.556, 6.318, -7.018], [-5.116, 2.695, -7.018], [-7.669, 6.32, -7.002], [-1.28, 1.808, -6.997], [-6.387, 5.427, -6.986], [-3.83, 5.413, -6.986], [-1.281, 5.419, -6.98], [-5.107, 3.61, -5.737], [-2.557, -0.001, -5.735], [-5.108, 0.001, -5.735], [-1.278, 0.906, -5.75], [-7.666, 3.611, -5.733], [-2.562, 3.607, -5.729], [-6.388, 4.514, -5.748], [-6.386, 0.902, -5.745], [-7.664, 0.006, -5.725], [-3.835, 0.901, -5.75], [-3.834, 4.516, -5.739], [-1.282, 4.508, -5.738], [-5.11, 2.714, -4.47], [-6.387, 1.812, -4.46], [-1.278, 1.808, -4.457], [-5.114, 6.325, -4.468], [-3.832, 1.809, -4.464], [-0.0, 6.321, -4.466], [-3.832, 5.426, -4.46], [-6.386, 5.421, -4.458], [-7.669, 2.712, -4.469], [-2.556, 6.329, -4.465], [-2.554, 2.71, -4.464], [-1.282, 5.422, -4.461], [-1.278, 4.517, -3.194], [-1.278, 0.903, -3.194], [-6.387, 4.517, -3.194], [-6.387, 0.903, -3.194], [-3.832, 4.517, -3.194], [-3.832, 0.903, -3.194], [0.0, 0.0, -3.194], [0.0, 3.613, -3.194], [-5.11, 0.0, -3.194], [-5.11, 3.613, -3.194], [-2.555, 0.0, -3.194], [-2.555, 3.613, -3.194], [0.0, 6.323, -1.916], [0.0, 2.71, -1.916], [-5.11, 6.323, -1.916], [-5.11, 2.71, -1.916], [-2.555, 6.323, -1.916], [-2.555, 2.71, -1.916], [-6.387, 1.807, -1.916], [-6.387, 5.42, -1.916], [-3.832, 1.807, -1.916], [-3.832, 5.42, -1.916], [-1.278, 1.807, -1.916], [-1.278, 5.42, -1.916], [-6.387, 0.903, -0.639], [-6.387, 4.517, -0.639], [-3.832, 0.903, -0.639], [-3.832, 4.517, -0.639], [-1.278, 0.903, -0.639], [-1.278, 4.517, -0.639], [-5.11, 3.613, -0.639], [-5.11, 7.227, -0.639], [-2.555, 3.613, -0.639], [-2.555, 7.227, -0.639], [0.0, 3.613, -0.639], [0.0, 7.227, -0.639], [-5.11, 2.71, 0.639], [-5.11, 6.323, 0.639], [-2.555, 2.71, 0.639], [-2.555, 6.323, 0.639], [-7.665, 2.71, 0.639], [-7.665, 6.323, 0.639], [-3.832, 5.42, 0.639], [-3.832, 1.807, 0.639], [-1.278, 5.42, 0.639], [-1.278, 1.807, 0.639], [-6.387, 5.42, 0.639], [-6.387, 1.807, 0.639], [-3.832, 4.517, 1.916], [-3.832, 0.903, 1.916], [-1.278, 4.517, 1.916], [-1.278, 0.903, 1.916], [-6.387, 4.517, 1.916], [-6.387, 0.903, 1.916], [-2.555, 0.0, 1.916], [-2.555, 3.613, 1.916], [0.0, 0.0, 1.916], [0.0, 3.613, 1.916], [-5.11, 0.0, 1.916], [-5.11, 3.613, 1.916], [-2.555, 6.323, 3.194], [-2.555, 2.71, 3.194], [0.0, 6.323, 3.194], [0.0, 2.71, 3.194], [-5.11, 6.323, 3.194], [-5.11, 2.71, 3.194], [-1.278, 1.807, 3.194], [-1.278, 5.42, 3.194], [-6.387, 1.807, 3.194], [-6.387, 5.42, 3.194], [-3.832, 1.807, 3.194], [-3.832, 5.42, 3.194], [-2.546, -0.004, 4.461], [-1.271, 0.905, 4.464], [-3.828, 0.902, 4.464], [-7.667, 3.617, 4.462], [-2.553, 3.618, 4.461], [-3.835, 4.518, 4.474], [-6.382, 0.906, 4.472], [-5.111, 3.622, 4.454], [-6.39, 4.515, 4.472], [-7.658, -0.004, 4.464], [-1.276, 4.518, 4.475], [-5.105, 0.0, 4.458], [-6.389, 1.816, 5.718], [-1.277, 1.803, 5.716], [-3.834, 1.81, 5.718], [-3.826, 5.427, 5.724], [-5.113, 2.716, 5.73], [-2.555, 2.712, 5.745], [-2.547, 6.314, 5.748], [-7.655, 6.317, 5.747], [-7.668, 2.712, 5.754], [-6.384, 5.416, 5.741], [-5.109, 6.32, 5.743], [-1.266, 5.418, 5.746], [-3.825, 0.866, 7.001], [-1.274, 0.856, 6.999], [-2.552, -0.022, 7.01], [-5.108, -0.001, 7.019], [-0.01, -0.026, 7.023], [-5.103, 3.621, 7.022], [-0.005, 3.637, 7.033], [-6.392, 0.874, 7.046], [-2.532, 3.63, 7.028], [-1.276, 4.509, 7.048], [-6.385, 4.498, 7.054], [-3.824, 4.499, 7.068], [-6.363, 1.965, 8.067], [-1.26, 1.85, 8.102], [-3.829, 5.569, 8.146], [-3.811, 1.855, 8.162], [-2.523, 2.638, 8.229], [-5.082, 2.635, 8.23], [-0.021, 6.307, 8.25], [-5.105, 6.304, 8.276], [-2.584, 6.341, 8.302], [-6.396, 5.475, 8.303], [-7.644, 2.66, 8.308], [-1.298, 5.439, 8.364], [-1.227, 4.669, 9.705], [-3.158, 0.377, 10.198], [-1.464, 2.601, 10.239], [-0.226, -0.019, 10.3], [-5.182, 6.026, 10.438], [-6.988, 4.167, 10.442], [-4.215, 3.32, 10.54], [-2.21, 5.233, 11.456], [-6.062, 1.516, 11.689], [-7.078, 6.058, 12.973], [-1.342, 0.596, 12.976], [-0.382, 3.32, 13.021], [-4.168, 6.937, 13.04], [-3.202, 2.448, 13.075], [-5.205, 4.213, 13.112], [-6.099, 1.525, 14.321], [-2.282, 5.126, 14.335], [-3.21, 0.578, 15.687], [-7.05, 4.207, 15.682], [-1.342, 2.457, 15.678], [-5.176, 6.076, 15.702], [-4.191, 3.327, 15.733], [-0.364, 6.942, 15.675], [-6.11, 1.51, 17.034], [-2.277, 5.148, 17.034], [-4.191, 6.942, 18.396], [-0.363, 3.327, 18.335], [-5.173, 4.207, 18.383], [-1.347, 0.579, 18.384], [-3.213, 2.457, 18.389], [-7.046, 6.077, 18.368], [-6.123, 1.528, 19.747], [-2.272, 5.129, 19.732]]}, "structure_relaxed_in_r2scan": {"lattice_angstrom": [[0.0, 7.227, 0.0], [-7.665, 0.0, 0.0], [0.717, -3.658, 35.292]], "species": ["Nb", "Nb", "Sn", "Nb", "Sn", "Nb", "Nb", "Nb", "Sn", "Nb", "Nb", "Sn", "Nb", "Nb", "N", "B", "N", "N", "B", "N", "N", "N", "N", "B", "B", "B", "B", "N", "N", "N", "B", "N", "B", "B", "B", "B", "B", "N", "N", "N", "N", "B", "B", "N", "N", "N", "N", "B", "B", "B", "B", "B", "B", "B", "N", "B", "B", "N", "N", "B", "N", "N", "N", "N", "B", "B", "N", "B", "N", "B", "B", "N", "N", "N", "B", "N", "N", "N", "N", "N", "N", "B", "B", "B", "B", "B", "B", "N", "N", "N", "N", "N", "N", "B", "B", "B", "B", "B", "B", "N", "N", "N", "N", "N", "N", "B", "B", "B", "B", "B", "B", "N", "N", "N", "N", "N", "N", "B", "B", "B", "B", "B", "B", "N", "N", "N", "N", "N", "N", "B", "B", "B", "B", "B", "B", "N", "N", "N", "N", "N", "N", "B", "B", "B", "B", "B", "B", "B", "N", "N", "B", "B", "N", "N", "B", "N", "B", "N", "B", "B", "B", "B", "B", "N", "N", "N", "N", "N", "B", "N", "B", "N", "N", "B", "B", "B", "B", "B", "N", "B", "N", "N", "N", "B", "B", "B", "B", "N", "N", "N", "N", "N", "B", "N", "B", "N", "Nb", "Nb", "Sn", "Nb", "Nb", "Sn", "Nb", "Nb", "Nb", "Nb", "Sn", "Sn", "Nb", "Nb", "Nb", "Nb", "Nb", "Nb", "Nb", "Nb", "Sn", "Sn", "Nb", "Nb", "Sn", "Sn", "Nb", "Nb", "Nb", "Nb", "Nb", "Nb"], "cartesian_positions_angstrom": [[-7.656, 0.721, -14.433], [-2.035, 6.244, -14.35], [-1.028, 3.477, -14.313], [-3.821, 4.356, -14.268], [-4.842, 7.068, -14.314], [-5.813, 2.629, -14.263], [-6.825, 5.221, -12.958], [-2.962, 1.748, -12.747], [-0.94, 7.096, -11.82], [-7.685, 2.571, -11.69], [-5.857, 0.779, -11.812], [-4.982, 3.677, -11.584], [-3.779, 6.319, -11.572], [-2.063, 4.18, -11.503], [-3.928, 1.122, -11.004], [-3.824, 1.869, -9.661], [-5.114, 6.256, -9.573], [-2.531, 2.758, -9.584], [-6.378, 1.896, -9.606], [-7.677, 2.707, -9.532], [-5.088, 2.735, -9.526], [-0.01, 6.255, -9.53], [-2.581, 6.21, -9.563], [-1.267, 5.499, -9.394], [-1.286, 1.965, -9.455], [-3.848, 5.461, -9.383], [-6.401, 5.562, -9.378], [-1.282, 0.892, -8.352], [-6.385, 0.899, -8.342], [-3.826, 0.903, -8.348], [-5.102, 0.03, -8.343], [-6.387, 4.508, -8.305], [-7.656, 0.016, -8.333], [-2.569, 0.018, -8.334], [-7.664, 3.626, -8.307], [-5.104, 3.599, -8.302], [-2.556, 3.606, -8.304], [-1.276, 4.503, -8.269], [-3.837, 4.483, -8.27], [-5.104, 6.329, -7.026], [-7.664, 2.706, -7.024], [-3.834, 1.803, -7.043], [-6.387, 1.8, -7.039], [-2.553, 2.7, -7.023], [-2.557, 6.329, -7.025], [-5.116, 2.7, -7.017], [-7.665, 6.336, -7.011], [-1.279, 1.809, -7.02], [-6.386, 5.437, -7.003], [-3.833, 5.419, -7.002], [-1.276, 5.433, -6.995], [-5.11, 3.605, -5.747], [-2.56, 0.004, -5.749], [-5.11, 0.002, -5.75], [-1.278, 0.901, -5.751], [-7.664, 3.609, -5.745], [-2.555, 3.605, -5.745], [-6.387, 4.517, -5.746], [-6.388, 0.901, -5.75], [-7.663, 0.003, -5.744], [-3.835, 0.904, -5.756], [-3.831, 4.512, -5.739], [-1.278, 4.515, -5.739], [-5.11, 2.71, -4.468], [-6.385, 1.806, -4.473], [-1.279, 1.807, -4.471], [-5.11, 6.322, -4.469], [-3.834, 1.804, -4.474], [0.0, 6.326, -4.466], [-3.832, 5.419, -4.467], [-6.388, 5.422, -4.466], [-7.664, 2.708, -4.469], [-2.554, 6.324, -4.47], [-2.557, 2.708, -4.467], [-1.276, 5.422, -4.465], [-1.278, 4.517, -3.194], [-1.278, 0.903, -3.194], [-6.387, 4.517, -3.194], [-6.387, 0.903, -3.194], [-3.832, 4.517, -3.194], [-3.832, 0.903, -3.194], [0.0, 0.0, -3.194], [0.0, 3.613, -3.194], [-5.11, 0.0, -3.194], [-5.11, 3.613, -3.194], [-2.555, 0.0, -3.194], [-2.555, 3.613, -3.194], [0.0, 6.323, -1.916], [0.0, 2.71, -1.916], [-5.11, 6.323, -1.916], [-5.11, 2.71, -1.916], [-2.555, 6.323, -1.916], [-2.555, 2.71, -1.916], [-6.387, 1.807, -1.916], [-6.387, 5.42, -1.916], [-3.832, 1.807, -1.916], [-3.832, 5.42, -1.916], [-1.278, 1.807, -1.916], [-1.278, 5.42, -1.916], [-6.387, 0.903, -0.639], [-6.387, 4.517, -0.639], [-3.832, 0.903, -0.639], [-3.832, 4.517, -0.639], [-1.278, 0.903, -0.639], [-1.278, 4.517, -0.639], [-5.11, 3.613, -0.639], [-5.11, 7.227, -0.639], [-2.555, 3.613, -0.639], [-2.555, 7.227, -0.639], [0.0, 3.613, -0.639], [0.0, 7.227, -0.639], [-5.11, 2.71, 0.639], [-5.11, 6.323, 0.639], [-2.555, 2.71, 0.639], [-2.555, 6.323, 0.639], [-7.665, 2.71, 0.639], [-7.665, 6.323, 0.639], [-3.832, 5.42, 0.639], [-3.832, 1.807, 0.639], [-1.278, 5.42, 0.639], [-1.278, 1.807, 0.639], [-6.387, 5.42, 0.639], [-6.387, 1.807, 0.639], [-3.832, 4.517, 1.916], [-3.832, 0.903, 1.916], [-1.278, 4.517, 1.916], [-1.278, 0.903, 1.916], [-6.387, 4.517, 1.916], [-6.387, 0.903, 1.916], [-2.555, 0.0, 1.916], [-2.555, 3.613, 1.916], [0.0, 0.0, 1.916], [0.0, 3.613, 1.916], [-5.11, 0.0, 1.916], [-5.11, 3.613, 1.916], [-2.555, 6.323, 3.194], [-2.555, 2.71, 3.194], [0.0, 6.323, 3.194], [0.0, 2.71, 3.194], [-5.11, 6.323, 3.194], [-5.11, 2.71, 3.194], [-1.278, 1.807, 3.194], [-1.278, 5.42, 3.194], [-6.387, 1.807, 3.194], [-6.387, 5.42, 3.194], [-3.832, 1.807, 3.194], [-3.832, 5.42, 3.194], [-2.553, -0.007, 4.471], [-1.278, 0.901, 4.463], [-3.832, 0.899, 4.463], [-7.665, 3.619, 4.473], [-2.555, 3.618, 4.471], [-3.834, 4.518, 4.476], [-6.391, 0.902, 4.471], [-5.111, 3.616, 4.469], [-6.385, 4.516, 4.474], [-7.667, -0.008, 4.472], [-1.279, 4.515, 4.475], [-5.113, -0.003, 4.471], [-6.389, 1.821, 5.728], [-1.277, 1.81, 5.724], [-3.834, 1.817, 5.721], [-3.833, 5.424, 5.746], [-5.11, 2.719, 5.736], [-2.555, 2.716, 5.746], [-2.556, 6.312, 5.744], [-7.663, 6.312, 5.739], [-7.668, 2.716, 5.747], [-6.389, 5.414, 5.764], [-5.112, 6.32, 5.748], [-1.278, 5.412, 5.765], [-3.832, 0.886, 6.994], [-1.274, 0.869, 6.988], [-2.554, -0.011, 7.025], [-5.11, 0.012, 7.032], [-0.008, -0.017, 7.025], [-5.118, 3.631, 7.054], [-0.008, 3.642, 7.065], [-6.388, 0.892, 7.03], [-2.539, 3.628, 7.057], [-1.284, 4.513, 7.068], [-6.392, 4.51, 7.067], [-3.825, 4.504, 7.075], [-6.374, 1.947, 8.101], [-1.259, 1.848, 8.103], [-3.828, 5.577, 8.177], [-3.84, 1.881, 8.123], [-2.526, 2.598, 8.276], [-5.098, 2.641, 8.251], [-0.027, 6.344, 8.249], [-5.1, 6.32, 8.26], [-2.583, 6.368, 8.304], [-6.4, 5.506, 8.331], [-7.659, 2.645, 8.3], [-1.292, 5.476, 8.38], [-1.199, 4.726, 9.722], [-3.072, 0.53, 10.212], [-1.36, 2.691, 10.29], [-0.146, 0.054, 10.308], [-5.115, 6.159, 10.424], [-6.944, 4.368, 10.527], [-4.196, 3.457, 10.537], [-2.176, 5.349, 11.463], [-5.973, 1.59, 11.687], [-6.983, 6.216, 12.983], [-1.31, 0.717, 12.998], [-0.29, 3.431, 13.032], [-4.106, 7.07, 13.04], [-3.1, 2.603, 13.066], [-5.142, 4.314, 13.154], [-6.011, 1.658, 14.344], [-2.202, 5.245, 14.303], [-3.093, 0.698, 15.702], [-6.918, 4.35, 15.68], [-1.324, 2.585, 15.653], [-5.155, 6.198, 15.693], [-4.104, 3.452, 15.725], [-0.297, 7.073, 15.645], [-6.041, 1.641, 17.008], [-2.209, 5.291, 17.006], [-4.125, 7.066, 18.37], [-0.318, 3.446, 18.284], [-5.168, 4.344, 18.335], [-1.329, 0.69, 18.32], [-3.1, 2.579, 18.353], [-6.931, 6.194, 18.315], [-6.083, 1.648, 19.674], [-2.221, 5.233, 19.708]]}}], "notes_on_the_results": {"notes": ["the search could add or remove atoms at the chemical potentials given, as if from a reservoir, and the interface energy includes what that gained; had the two crystals been their only source, with pure elements left over, the same cells would give 3.62 J/m², or less if those elements reacted in turn"]}, "run_times": ["structure search with the learned potential PET-MAD, 3 runs (146 to 246 atoms): 1,003 to 1,420 s each on 16 vCPUs (AMD EPYC).", "r²SCAN relaxation in our DFT code, 3 runs (146 to 246 atoms): 130 to 970 s each on 16 vCPUs (AMD EPYC).", "r²SCAN single point in our DFT code (146 atoms): 344 s on 16 vCPUs (AMD EPYC).", "r²SCAN single point in our DFT code, 2 runs (228 to 246 atoms): 142 to 312 s each on 16 vCPUs (AMD EPYC)."]}